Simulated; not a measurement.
{"material": "amorphous GeTe₆", "nominal_atomic_percent": {"Ge": 14.29, "Te": 85.71}, "how_its_cells_were_made": "A learned potential (a NEP) cooled 6 melts of about 98 atoms (starting temperature 1200 K) at 0.7 K/ps, under 0.3 GPa, and another, PET-MAD, annealed them. VASP, in r²SCAN+rVV10 without spin, then relaxed each glass's atoms and volume at 0 K. The melts were cooled under a load, which was chosen to bring six trial glasses near their measured densities. So fast a quench leaves more disorder than a real glass has, and the composition may really crystallise or unmix.", "cell": "Number 6 of 6. One cell's values scatter about the glass's.", "atoms_in_the_cell": {"Ge": 14, "Te": 84}, "structure": {"method": "A learned potential's quench, last relaxed in r²SCAN+rVV10 by our DFT code.", "cubic_cell_side_angstrom": 15.116, "positions_angstrom": {"Ge": [[13.16, 4.41, 12.9], [10.49, 1.5, 14.74], [2.83, 10.32, 7.12], [8.99, 11.16, 0.65], [5.33, 5.29, 2.81], [3.32, 8.41, 1.71], [3.49, 8.9, 13.12], [9.04, 5.22, 2.75], [0.1, 12.43, 8.21], [1.64, 11.99, 10.17], [14.55, 1.47, 14.48], [12.12, 7.78, 2.8], [6.69, 13.05, 3.09], [6.66, 10.61, 12.44]], "Te": [[10.62, 7.85, 10.53], [7.95, 5.2, 8.86], [2.14, 1.39, 6.02], [10.48, 11.79, 11.88], [3.43, 14.88, 3.59], [10.18, 11.46, 4.51], [11.24, 5.53, 4.09], [6.39, 1.39, 8.72], [0.24, 9.4, 4.25], [8.42, 8.71, 7.17], [1.36, 11.7, 0.77], [14.1, 8.67, 6.6], [4.77, 13.58, 1.4], [11.44, 0.33, 6.29], [8.18, 3.59, 6.57], [5.86, 8.77, 10.7], [9.49, 10.21, 9.26], [7.82, 12.75, 11.46], [4.51, 11.39, 13.6], [12.54, 12.5, 5.61], [9.01, 1.5, 10.05], [11.3, 0.76, 12.14], [11.5, 10.86, 1.45], [5.86, 5.33, 0.25], [1.37, 12.13, 5.94], [4.15, 0.8, 14.57], [14.57, 12.04, 13.62], [14.52, 14.91, 8.24], [12.79, 11.24, 8.31], [1.56, 14.14, 11.58], [13.29, 8.79, 10.85], [8.96, 2.64, 2.64], [10.73, 6.17, 8.29], [8.52, 13.62, 15.05], [2.97, 2.48, 12.55], [5.42, 8.13, 0.16], [2.34, 5.86, 6.94], [7.34, 6.65, 11.73], [3.87, 3.53, 6.04], [7.78, 1.07, 12.51], [14.55, 4.59, 5.74], [5.62, 13.68, 5.38], [1.23, 8.53, 8.25], [2.17, 0.3, 9.12], [14.91, 0.63, 3.75], [14.06, 3.26, 8.19], [13.31, 3.1, 3.86], [8.95, 14.29, 2.58], [1.47, 5.62, 10.49], [13.88, 5.73, 9.62], [0.88, 10.07, 11.77], [4.42, 9.05, 5.48], [12.94, 14.24, 14.98], [14.66, 7.07, 2.88], [9.11, 6.36, 0.37], [6.87, 11.17, 6.7], [10.52, 8.75, 5.02], [1.69, 0.77, 1.42], [4.01, 11.49, 9.16], [5.23, 4.68, 12.0], [12.61, 14.52, 2.61], [10.66, 4.55, 11.82], [4.95, 2.75, 3.27], [8.75, 14.99, 5.9], [8.33, 13.2, 8.02], [6.57, 2.1, 1.01], [7.21, 6.57, 4.07], [4.82, 0.2, 10.68], [7.44, 10.53, 2.72], [12.61, 9.66, 14.29], [1.39, 9.01, 15.1], [3.48, 10.71, 2.86], [11.85, 6.94, 0.23], [8.62, 9.47, 13.79], [5.16, 4.01, 9.3], [12.15, 13.34, 10.21], [4.84, 7.0, 7.44], [10.84, 2.96, 7.46], [12.56, 3.17, 0.17], [1.43, 3.84, 14.52], [2.93, 6.23, 3.04], [13.83, 1.92, 11.79], [8.87, 3.52, 13.67], [1.15, 6.25, 13.13]]}}, "density": {"method": "The volume that VASP's r²SCAN+rVV10 gave after the learned potential's quench.", "known_error": "It was about 4% under the measured density in 32 chalcogenide glasses and films.", "g_per_cm3": 5.64}, "thermal_conductivity": {"method": "Calculated by the harmonic theory of Allen and Feldman, in r²SCAN+rVV10 without spin, by our plane-wave PAW DFT code. That relaxed the cell's atoms again at its volume, to 0.003 eV/Å, and found its force constants by perturbation theory, at 300 eV and Γ. They were interpolated to 4×4×4 wavevectors. The long-ranged forces of the Born charges are left out in this cell, and the levels there are smeared by 0.05 eV. A mode's diffusivity sums its couplings to the others by the heat flux, and we gave that sum's delta function a Gaussian's standard deviation of 0.27 meV, which is four spacings of the lower half of the modes. The modes have Bose–Einstein statistics, and the structure is frozen at every temperature. Anharmonicity, the long free paths of sound waves, any electrons' heat and a film's interfaces are left out.", "known_error": "It usually reads low, and it failed its check on changes. For about 35 chalcogenide glasses and films at room temperature, it gave a median of about 0.75 of the measured value, and 0.6 to 1.15 for eight in ten. Most bulk selenides read about 0.7, as did Ge₂Sb₂Te₅, the best-measured film, while one laboratory's films and two Te-rich glasses mostly read high. It followed the changes among bulk Ge–Ga–Se glasses, but among like tellurides it did worse than assuming none. Other temperatures are unchecked, and many such glasses soften or crystallise below 600 K.", "cautions": ["Some of these results are doubtful; see the notes after them."], "at_300_k_w_per_m_k": 0.148, "along_x_y_and_z_at_300_k_w_per_m_k": [0.146, 0.143, 0.155], "by_temperature_w_per_m_k": {"100 K": 0.141, "150 K": 0.145, "200 K": 0.147, "250 K": 0.148, "300 K": 0.148, "400 K": 0.148, "500 K": 0.149, "600 K": 0.149}, "notes_on_the_results": {"cautions": ["In this cell, some interpolated modes away from Γ are imaginary, and are left out.", "Its response to a field was very uneven, or off by over 10% by the program's estimate, so it was run again without the field."]}}, "run_times": ["r²SCAN+rVV10 relaxation, perturbation theory with a field and Allen–Feldman sums in our DFT code (98 atoms): 3,238 s on 16 vCPUs (AMD EPYC).", "r²SCAN+rVV10 relaxation, perturbation theory and Allen–Feldman sums in our DFT code (98 atoms): 3,374 s on 16 vCPUs (AMD EPYC)."]}